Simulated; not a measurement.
{"material": "amorphous SiO₂/largely crystalline HfO₂ with an oxide layer of 75% Ba and 25% La", "family": "dipole layers between amorphous silica and largely crystalline hafnia", "design": {"dopant": "Ba", "codopant": "La", "share": 25}, "added_cations_1e14_per_cm2": {"Ba": 5.44, "La": 1.81}, "method": "Learned potentials made this structure. NEP89 quenched the two films, and PET-MAD relaxed them, and then, with every mass set to 25 u, melted the middle of the stack at 5000 K, held it at 3200 K for 4.5 ps, cooled it to 1400 K in 9 ps and then to 100 K, and relaxed it. r²SCAN at 500 eV (PAW, Γ point, dipole correction) then relaxed it for up to 12 steps, towards 0.12 eV/Å. Atoms tagged 0 stayed where the potentials put them, and those tagged 2 moved as one body. The undoped stacks' and crystalline oxides' values were calculated beforehand in the DFT code, with the same PAW files. A threshold shift is the vacuum step of a blank, which is the same stack with a layer of HfO₂, less this stack's.", "check_against_measurements": "This method missed its check: for six elements, differences between mean shifts were 0.32 V off, where 0.25 was allowed and predicting no change gives 0.44. That supports a large change's direction, and not its size. The other quantities are unchecked. No measured shift was compared for Ba.", "limits": "There is no silicon channel, gate metal or fixed charge, and the layer was put at the interface by hand. The potentials have no explicit long-range electrostatics. PET-MAD's energies favour large dipoles more than r²SCAN's do, so it probably exaggerates differences between layers. The slab's free faces can set its gap. The melt's height is fixed by an assumed volume for each oxide, which the added thickness mostly repeats.", "note": "This is one small glass. Its step scatters from glass to glass by 0.6 to 1.2 V, depending on the layer, so only the mean of many is a prediction. A state's shares are as the DFT code divides it among the atoms, and another division would give other shares.", "zero_of_the_shifts": "The blank only adds HfO₂ to HfO₂, which should shift nothing, yet its vacuum step lies 0.26 ± 0.05 V from that of the stack with no layer, for an unknown cause. So the zero of these shifts is unsure by about that much, and those from the blank were mostly more negative than the measured ones.", "threshold_shift_of_all_cells_V": {"mean": -1.266, "standard_error": 0.076, "cells": 128, "mean_from_the_stack_with_no_layer": -1.001}, "r2SCAN": {"vacuum_step_hafnia_less_silica_eV": 0.035, "slab_gap_eV": 3.626, "highest_filled_state_shares": {"Si": 0.0, "O": 0.95, "Hf": 0.05, "La": 0.0, "Ba": 0.0}, "lowest_empty_state_shares": {"Si": 0.24, "O": 0.63, "Hf": 0.0, "La": 0.03, "Ba": 0.1}, "threshold_shift_V": -1.428, "largest_force_left_eV_per_angstrom": 0.146, "dopants": {"Ba": {"effective_coordination_number": 5.06, "oxygen_bond_angstrom": 2.664, "share_of_its_oxygens_on_Si": 0.52, "share_of_its_oxygens_on_Hf": 0.58}, "La": {"effective_coordination_number": 4.24, "oxygen_bond_angstrom": 2.342, "share_of_its_oxygens_on_Si": 0.56, "share_of_its_oxygens_on_Hf": 0.56}}, "Si_O_Si_bridges": 44, "oxygens_on_one_Si": 9, "O_O_bonds": 0}, "structure_from_the_learned_potentials": {"cell_angstrom": [10.5, 10.5, 30.0], "elements": "Si O O O O O O O O O Si Si O Si O O O O O Si O O Si Si Si O O Si O O O O O Si Si Si Si O O O Si O Si O O Si O Si O O O O O O O Si Si O O Si O Si Si O O Si O O O O O Si Hf Hf O Hf Hf O O O Hf O Hf O O O O O O O O O O O Hf Hf O O O O O O O O O O O Hf O O O Hf O Hf Hf O Hf O O Hf O Hf Hf O O Hf O O Hf O O Hf Hf O Hf O O O Hf O Hf O O Hf O La Ba O Ba La Ba Ba O O O O Ba O Ba O O", "tags": "01001000000011111010000110011010001111010101011010101011001001100001111011121212221222222221112211222112122112121211121212221112211121211112122111111111111111111", "positions_angstrom": [[1.001, 0.464, 6.436], [0.564, 9.469, 10.427], [0.733, 9.462, 5.81], [10.414, 1.648, 6.095], [2.312, 9.0, 12.422], [9.079, 9.995, 8.774], [3.467, 5.588, 7.648], [7.79, 6.24, 5.448], [2.524, 7.428, 5.823], [0.857, 7.606, 7.761], [3.625, 1.691, 6.9], [9.263, 5.832, 6.031], [0.293, 3.61, 14.135], [3.561, 8.413, 13.394], [9.147, 0.948, 14.663], [6.654, 3.889, 11.894], [6.632, 6.432, 11.817], [1.061, 4.887, 7.998], [10.421, 9.939, 12.898], [0.24, 6.236, 8.391], [2.949, 3.075, 7.387], [9.174, 3.035, 8.128], [0.988, 7.881, 6.159], [7.562, 5.266, 11.385], [1.069, 2.958, 10.518], [4.939, 6.402, 5.5], [7.831, 2.153, 6.07], [1.579, 3.776, 13.192], [0.16, 6.428, 9.983], [4.55, 7.909, 7.58], [5.147, 1.916, 10.431], [6.599, 3.22, 8.128], [0.977, 0.293, 8.042], [2.572, 4.368, 8.261], [10.414, 10.482, 14.445], [0.069, 0.085, 9.357], [0.03, 5.711, 11.468], [7.136, 9.076, 10.634], [10.41, 6.859, 5.438], [4.818, 8.213, 12.287], [3.802, 6.824, 6.615], [7.797, 2.269, 10.308], [9.294, 2.764, 6.504], [7.854, 4.844, 9.82], [5.089, 1.95, 6.232], [5.58, 8.561, 10.901], [0.338, 1.575, 10.037], [7.906, 3.385, 9.105], [1.697, 2.602, 12.003], [3.947, 0.714, 8.133], [3.987, 9.507, 14.455], [9.305, 6.053, 7.655], [10.345, 9.198, 15.459], [6.349, 5.993, 7.61], [10.458, 4.078, 10.732], [6.509, 2.296, 11.327], [7.565, 9.588, 9.104], [6.233, 4.165, 5.673], [0.198, 7.374, 12.235], [6.339, 5.727, 6.003], [6.504, 0.295, 8.878], [5.004, 0.593, 9.394], [0.735, 8.89, 11.949], [2.498, 0.951, 5.988], [7.126, 8.416, 8.085], [6.422, 2.822, 6.541], [9.533, 4.225, 5.779], [9.02, 5.369, 12.159], [5.37, 7.319, 9.845], [2.42, 3.701, 9.777], [4.632, 9.846, 10.372], [5.906, 7.376, 8.315], [1.858, 3.099, 20.442], [8.944, 3.036, 20.362], [5.159, 9.026, 18.61], [8.84, 7.024, 24.133], [6.834, 5.451, 19.233], [1.837, 8.278, 22.548], [5.083, 6.45, 19.562], [1.84, 0.303, 22.743], [3.589, 9.69, 23.032], [5.339, 8.278, 22.55], [8.656, 5.331, 16.75], [0.093, 5.874, 24.556], [3.589, 3.067, 24.504], [8.84, 5.551, 22.747], [0.09, 8.314, 24.505], [5.338, 3.027, 22.547], [7.086, 3.066, 24.503], [7.089, 8.316, 24.508], [3.591, 0.627, 24.557], [6.814, 6.072, 17.292], [3.641, 9.231, 20.808], [1.778, 9.745, 18.882], [3.59, 4.439, 23.032], [0.09, 9.688, 23.035], [1.385, 0.615, 14.856], [0.23, 5.414, 16.945], [0.09, 3.065, 24.501], [7.089, 0.626, 24.562], [1.84, 3.028, 22.547], [7.156, 9.349, 20.927], [0.042, 4.379, 20.794], [3.59, 5.876, 24.559], [3.575, 4.158, 20.954], [8.839, 8.278, 22.55], [5.342, 0.302, 22.743], [3.92, 0.088, 19.01], [9.01, 9.206, 18.742], [5.338, 5.553, 22.744], [0.114, 7.051, 20.637], [7.089, 9.689, 23.037], [0.268, 0.781, 17.408], [1.841, 7.023, 24.13], [5.099, 2.899, 20.37], [8.121, 3.732, 15.666], [10.169, 0.284, 19.221], [8.839, 0.302, 22.748], [7.059, 3.931, 20.864], [5.34, 1.774, 24.131], [7.236, 6.844, 20.665], [8.839, 1.774, 24.132], [5.339, 7.024, 24.133], [7.088, 5.877, 24.557], [5.556, 3.875, 18.726], [5.562, 8.179, 20.432], [0.242, 1.855, 20.402], [0.09, 0.626, 24.558], [1.841, 1.775, 24.13], [2.023, 8.074, 16.423], [0.045, 9.547, 20.898], [1.714, 8.339, 20.386], [7.088, 4.439, 23.032], [1.645, 4.041, 18.737], [0.091, 4.439, 23.031], [5.552, 1.21, 19.386], [8.474, 1.387, 19.388], [2.048, 6.872, 19.078], [8.841, 8.028, 20.378], [1.842, 5.553, 22.74], [1.706, 9.987, 16.656], [3.586, 8.317, 24.502], [8.839, 3.028, 22.548], [0.425, 5.693, 19.054], [6.564, 1.504, 12.692], [0.682, 6.943, 14.949], [7.004, 2.091, 17.447], [2.974, 3.684, 13.968], [3.766, 1.115, 13.25], [8.603, 2.908, 13.674], [4.029, 6.734, 17.308], [4.303, 5.472, 12.175], [8.977, 6.491, 18.726], [1.363, 5.236, 12.42], [3.17, 6.959, 13.942], [8.927, 6.732, 15.406], [1.416, 2.946, 16.446], [3.336, 0.575, 17.157], [7.916, 8.67, 16.569], [3.238, 1.712, 20.117], [8.528, 4.005, 18.608]]}, "structure_after_r2SCAN": {"cell_angstrom": [10.5, 10.5, 30.0], "elements": "Si O O O O O O O O O Si Si O Si O O O O O Si O O Si Si Si O O Si O O O O O Si Si Si Si O O O Si O Si O O Si O Si O O O O O O O Si Si O O Si O Si Si O O Si O O O O O Si Hf Hf O Hf Hf O O O Hf O Hf O O O O O O O O O O O Hf Hf O O O O O O O O O O O Hf O O O Hf O Hf Hf O Hf O O Hf O Hf Hf O O Hf O O Hf O O Hf Hf O Hf O O O Hf O Hf O O Hf O La Ba O Ba La Ba Ba O O O O Ba O Ba O O", "tags": "01001000000011111010000110011010001111010101011010101011001001100001111011121212221222222221112211222112122112121211121212221112211121211112122111111111111111111", "positions_angstrom": [[1.001, 0.464, 6.436], [0.594, 9.368, 10.332], [0.733, 9.462, 5.81], [10.414, 1.648, 6.095], [2.37, 8.839, 12.237], [9.079, 9.995, 8.774], [3.467, 5.588, 7.648], [7.79, 6.24, 5.448], [2.524, 7.428, 5.823], [0.857, 7.606, 7.761], [3.625, 1.691, 6.9], [9.263, 5.832, 6.031], [0.412, 3.464, 14.085], [3.555, 8.297, 13.286], [9.316, 0.66, 14.724], [6.68, 3.825, 11.898], [6.64, 6.384, 11.812], [1.061, 4.887, 7.998], [10.493, 9.904, 12.752], [0.24, 6.236, 8.391], [2.949, 3.075, 7.387], [9.174, 3.035, 8.128], [0.988, 7.881, 6.159], [7.58, 5.211, 11.416], [1.082, 2.911, 10.481], [4.939, 6.402, 5.5], [7.831, 2.153, 6.07], [1.666, 3.678, 13.125], [0.169, 6.383, 9.973], [4.55, 7.909, 7.58], [5.154, 1.923, 10.411], [6.599, 3.22, 8.128], [0.977, 0.293, 8.042], [2.572, 4.368, 8.261], [10.648, 10.308, 14.351], [0.076, 0.038, 9.35], [0.048, 5.654, 11.459], [7.162, 9.084, 10.632], [10.41, 6.859, 5.438], [4.947, 8.364, 12.355], [3.802, 6.824, 6.615], [7.814, 2.244, 10.282], [9.294, 2.764, 6.504], [7.839, 4.829, 9.828], [5.089, 1.95, 6.232], [5.612, 8.59, 10.907], [0.338, 1.522, 10.033], [7.906, 3.385, 9.105], [1.753, 2.522, 11.925], [3.947, 0.714, 8.133], [3.68, 9.352, 14.473], [9.305, 6.053, 7.655], [10.826, 8.922, 15.189], [6.349, 5.993, 7.61], [10.47, 4.023, 10.693], [6.536, 2.258, 11.31], [7.565, 9.588, 9.104], [6.233, 4.165, 5.673], [0.226, 7.287, 12.186], [6.339, 5.727, 6.003], [6.504, 0.295, 8.878], [5.006, 0.598, 9.387], [0.766, 8.789, 11.861], [2.498, 0.951, 5.988], [7.126, 8.416, 8.085], [6.422, 2.822, 6.541], [9.533, 4.225, 5.779], [9.049, 5.298, 12.14], [5.378, 7.34, 9.854], [2.437, 3.692, 9.762], [4.64, 9.847, 10.354], [5.906, 7.376, 8.315], [2.342, 2.734, 20.178], [9.419, 2.61, 20.085], [5.619, 8.626, 18.316], [9.312, 6.629, 23.867], [7.264, 5.075, 19.087], [2.308, 7.883, 22.283], [5.514, 6.066, 19.408], [2.311, -0.092, 22.478], [4.061, 9.295, 22.767], [5.81, 7.883, 22.285], [8.996, 4.994, 16.592], [0.564, 5.479, 24.291], [4.061, 2.672, 24.238], [9.311, 5.156, 22.481], [0.561, 7.919, 24.24], [5.809, 2.632, 22.282], [7.557, 2.671, 24.237], [7.56, 7.921, 24.242], [4.062, 0.232, 24.291], [7.202, 5.763, 17.156], [4.114, 8.873, 20.546], [2.29, 9.364, 18.596], [4.061, 4.044, 22.766], [0.561, 9.294, 22.769], [1.592, 0.546, 14.57], [0.581, 5.063, 16.765], [0.562, 2.671, 24.236], [7.56, 0.232, 24.296], [2.311, 2.634, 22.282], [7.626, 8.995, 20.645], [0.5, 3.985, 20.53], [4.062, 5.481, 24.294], [4.051, 3.771, 20.696], [9.31, 7.883, 22.285], [5.813, -0.092, 22.477], [4.365, -0.298, 18.72], [9.499, 8.792, 18.452], [5.81, 5.158, 22.478], [0.568, 6.696, 20.405], [7.56, 9.294, 22.771], [0.808, 0.375, 17.114], [2.312, 6.628, 23.865], [5.552, 2.488, 20.113], [8.282, 3.474, 15.464], [10.681, -0.131, 18.908], [9.31, -0.093, 22.482], [7.53, 3.532, 20.603], [5.812, 1.379, 23.865], [7.67, 6.493, 20.477], [9.311, 1.379, 23.866], [5.81, 6.629, 23.867], [7.559, 5.482, 24.291], [5.986, 3.502, 18.487], [6.016, 7.832, 20.182], [0.736, 1.484, 20.046], [0.562, 0.232, 24.292], [2.312, 1.381, 23.865], [2.415, 7.663, 16.308], [0.518, 9.185, 20.622], [2.185, 7.987, 20.129], [7.559, 4.045, 22.766], [2.164, 3.755, 18.5], [0.562, 4.044, 22.766], [6.01, 0.807, 19.125], [8.974, 0.977, 19.092], [2.501, 6.486, 18.887], [9.288, 7.655, 20.131], [2.314, 5.159, 22.475], [2.27, 9.612, 16.26], [4.057, 7.922, 24.237], [9.31, 2.633, 22.283], [0.851, 5.33, 18.868], [6.61, 1.38, 12.617], [0.989, 6.612, 14.884], [7.446, 1.655, 17.204], [3.098, 3.605, 13.832], [3.797, 0.998, 13.094], [8.787, 2.584, 13.575], [4.374, 6.085, 17.231], [4.319, 5.354, 11.95], [9.362, 6.069, 18.579], [1.393, 5.143, 12.377], [3.309, 6.785, 13.694], [9.239, 6.452, 15.31], [1.719, 2.613, 16.309], [3.839, 0.261, 16.875], [8.119, 8.33, 16.429], [3.693, 1.341, 19.812], [8.971, 3.587, 18.343]]}, "run_times": ["melt and quench of 2 cells with the learned potential PET-MAD, 64 runs (161 atoms): 2,527 to 5,559 s each on 4 vCPUs (AMD EPYC, Intel Xeon).", "r²SCAN relaxation, 128 runs (161 atoms): 138 to 1,475 s each on 16 vCPUs (AMD EPYC, Intel Xeon).", "HSE06 single point, 4 runs (161 atoms): 414 to 770 s each on 16 vCPUs (AMD EPYC, Intel Xeon)."]}